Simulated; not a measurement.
{"formula": "SrMnO3", "space_group": "C2/c", "property": "magnetic ordering temperature, exchange couplings and magnons", "method": {"name": "r²SCAN linear response, with a classical Monte Carlo", "program": "The DFT code and UppASD 6.0.2", "known_error": "On insulators it came within a fifth of the measured ordering temperature for 10 of 16 in our first test, but within a quarter for only 3 of 11 in a second, where it gave 0.5 to 5 times the measured one."}, "notes": ["The spins are turned slightly, with all the electrons free to relax, and the energy is mapped on E = −Σ J e·e over pairs of unit vectors, so a positive J favours parallel spins.", "The magnons are from linear spin-wave theory without anisotropy.", "The response is on a k-mesh of 90 points, with 212 empty bands and a smearing of 0.05 eV.", "The response leaves out the U with which the crystal was relaxed.", "The Curie–Weiss temperature is much rougher than an ordering temperature, and can have the wrong sign where couplings compete.", "A coupling's neighbours are the number of such pairs that an atom of its first site has, on average.", "With the same couplings, quantum spins S would have mean-field and Curie–Weiss temperatures (S + 1)/S times as large as these classical ones.", "For Cr, Mn, Fe and Ni, r²SCAN's couplings are about 1.1 to 1.7 times too strong (judging by Alaei et al., arXiv:2504.15764). Classical spins order too low, which partly hides that in the temperature.", "The remaining notes are on the crystal's structure and ground state.", "In our tests on oxides, the gap in r²SCAN with a U missed measured ones by 0.5 eV on average, and was about as often too wide as too narrow.", "r²SCAN+U can choose the wrong magnetic order, or give one to a crystal that really has none."], "caution": "Some of these results are doubtful; see the notes after them.", "structure": {"cell": {"a": 5.525, "b": 9.445, "c": 4.849, "beta": 99.3}, "sites": [["Sr", "4e", 0, 0.3323, 0.25], ["Mn", "4a", 0, 0, 0], ["O", "4e", 0, 0.8455, 0.25], ["O", "8f", 0.2318, 0.0771, 0.2963]], "relaxed_in": "r²SCAN+U (U = 1.7 eV on Mn)", "starting_structure": "a calculated one from the Alexandria database"}, "values": {"neel_temperature_K": null, "mean_field_temperature_K": 568, "curie_weiss_temperature_K": -526, "model_keeps_the_order": true, "magnon_bandwidth_meV": 108, "fastest_magnon_speed_km_per_s": 39, "slowest_magnon_speed_km_per_s": 4.5, "mean_spins_with_what_they_induce_μB": {"Mn": 2.82}, "chief_couplings": [{"pair": "Mn–Mn", "distance_Å": 2.42, "neighbours": 2, "spins": "opposed", "J_meV": -69.8}, {"pair": "Mn–Mn", "distance_Å": 4.85, "neighbours": 2, "spins": "parallel", "J_meV": 2.8}, {"pair": "Mn–Mn", "distance_Å": 5.47, "neighbours": 4, "spins": "opposed", "J_meV": -0.5}]}, "ground_state": {"method": "r²SCAN+U", "program": "dft", "energy_above_hull_meV_per_atom": 45, "magnetic_order": "antiferromagnetic"}, "notes_on_the_results": {"notes": ["In this calculation it is an insulator.", "All of one atom's couplings add up to: Mn +147 meV. In such a sum each counts as positive where it favours this order. The model fades them out between 7 and 14 Å, and each sum is of the faded ones, though the chief couplings are given whole. In the model, parallel spins lie 141 meV per spin above this order, with the structure held.", "In the model this order is stable against every small turn, so no spiral, canting or other order lies lower.", "In a classical Monte Carlo (UppASD) it orders at 91 K, against 568 K in mean field. Its couplings of over a twentieth of the strongest join the spins only into chains. The Monte Carlo's figure then rests on what little holds the order together, and on the shape of the sample that was simulated, so it isn't given as a value. Whether and where the real crystal orders would also depend on quantum fluctuations and on the anisotropy, which is left out.", "The remaining notes are on the crystal's structure and ground state.", "The crystal lies 45 meV per atom above another structure of this formula, one from the Materials Project in space group C222_1."]}, "run_times": {"this_property": ["r²SCAN single point (20 atoms, 60 k-points, spin-polarised, light settings): 6 s on 16 vCPUs (Intel Xeon).", "r²SCAN single point with exchange couplings (20 atoms, 90 k-points, spin-polarised): 4.0 min on 16 vCPUs (AMD EPYC).", "UppASD, classical Heisenberg Monte Carlo temperature scan with the model's ground state and spin waves (4 spins and 332 couplings per cell, supercells of some thousands of spins): 25 s on 16 vCPUs (Intel Xeon).", "Together these used 72 vCPU-minutes."]}}